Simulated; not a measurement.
{"material": "amorphous Nb₀.₉Al₀.₁O₂.₄ on GaN", "family": "amorphous insulators on GaN and silicon carbide", "design": {"channel": "GaN", "host": "Nb", "guest": "Al", "share": 0.1, "nitrogen": 0}, "what": "one periodic stack of amorphous Nb₀.₉Al₀.₁O₂.₄ and GaN(0001), with two interfaces", "formula": "Al3Ga120Nb27H18N120O81", "method": "Quenched from the melt with the learned potential PET-MAD, and partly relaxed in r²SCAN with the channel's inner planes held. The barriers use this stack's line-up, HSE06 edges for the channel, and dielectric-dependent PBE0 edges for the vibrating glass. The channel is two mirrored halves, whose backs are capped with hydrogen and face each other across a gap.", "check_against_measurements": {"summary": "Barriers for holes were compared with 18 photoemission values from three groups, mostly of simple oxides on GaN. A change of insulator within one group's values was 0.63 eV off, against 1.03 eV for predicting no change, but among the metal oxides alone it was hardly better than predicting no change. Barriers for electrons failed the same check (1.6 eV off, no better than no change), and oxynitrides, the interface's own dipole and the other properties are unchecked.", "properties": {"barrier for holes": {"bar": "missed, with an error in a change of 0.63 eV, where 0.5 was allowed and predicting no change gives 1.03", "least_change_taken_as_resolved": "0.65 eV"}}, "failed": {"barrier for electrons": "an error in a change of 1.63 eV, against a bar of 0.50 and 1.60 for predicting no change"}}, "known_limit": "Against 12 measured cases on GaN and SiC, ten of this method's conduction edges were within about 0.8 eV, as often high as low. MgO's was about 3 eV too low, and that of an oxide of Al and Ti 1.5 eV too high. So a change in the barrier for electrons between insulators was no better than predicting none.", "caveats": ["By our own rule, a cell is partly crystallised if its cations' strongest Bragg peak is over half a perfect crystal's. Glassy ones have 0.15 to 0.4 of it, and some lie between.", "The hybrid's gaps of these glasses can miss those of real films by about 2 eV either way. Silica's is 9.9 eV against a measured 8.9 (Afanas'ev and Stesmans, 2000), and MgO's barriers on GaN are 2.3 eV for holes and 0.1 for electrons, against a measured 1.2 and 2.8 (Supardan and colleagues, 2019)."], "quench_ps": 13.8, "partly_crystallised": false, "strongest_bragg_peak_of_the_cations": 0.279, "barriers_ev": {"electrons": 0.488, "holes": 1.713}, "r2scan_gap_at_one_k_point_ev": 2.301, "largest_force_left_ev_angstrom": 0.06, "structure_from_learned_potential": {"lattice_angstrom": [[9.567, 5.524, 0.0], [-9.567, 5.524, 0.0], [0.0, 0.0, 49.743]], "sites_fractional": [["Ga", 0.9955, 0.4988, 0.5641], ["Ga", 0.1636, 0.8313, 0.5625], ["Ga", 0.998, 0.0012, 0.5633], ["Ga", 0.1628, 0.3344, 0.5631], ["Ga", 0.3306, 0.6687, 0.5657], ["Ga", 0.3295, 0.1671, 0.5631], ["Ga", 0.4975, 0.5051, 0.5661], ["Ga", 0.6673, 0.8337, 0.5632], ["Ga", 0.4954, 0.9999, 0.565], ["Ga", 0.6637, 0.3341, 0.5647], ["Ga", 0.8315, 0.6642, 0.5621], ["Ga", 0.8294, 0.1662, 0.5632], ["N", 0.1629, 0.6639, 0.5513], ["N", 0.3305, 0.0005, 0.5503], ["N", 0.1639, 0.1679, 0.5509], ["N", 0.3317, 0.5012, 0.5518], ["N", 0.4999, 0.8354, 0.552], ["N", 0.4974, 0.3373, 0.5528], ["N", 0.6635, 0.6646, 0.5506], ["N", 0.8322, 0.0019, 0.5509], ["N", 0.6613, 0.1657, 0.5514], ["N", 0.8299, 0.4978, 0.5504], ["N", 0.9969, 0.8338, 0.551], ["N", 0.9961, 0.3326, 0.5507], ["Ga", 0.1664, 0.6657, 0.5121], ["Ga", 0.3336, 0.0002, 0.5116], ["Ga", 0.1664, 0.167, 0.5117], ["Ga", 0.3339, 0.5006, 0.5124], ["Ga", 0.4997, 0.8337, 0.5125], ["Ga", 0.5002, 0.3347, 0.5126], ["Ga", 0.6656, 0.6658, 0.5117], ["Ga", 0.8331, 0.0004, 0.5117], ["Ga", 0.6655, 0.1663, 0.5122], ["Ga", 0.833, 0.4992, 0.5116], ["Ga", 0.9997, 0.8335, 0.5116], ["Ga", 0.9995, 0.3334, 0.5118], ["N", 0.0, 0.5, 0.499], ["N", 0.1667, 0.8333, 0.499], ["N", 0.0, 0.0, 0.499], ["N", 0.1667, 0.3333, 0.499], ["N", 0.3333, 0.6667, 0.499], ["N", 0.3333, 0.1667, 0.499], ["N", 0.5, 0.5, 0.499], ["N", 0.6667, 0.8333, 0.499], ["N", 0.5, 0.0, 0.499], ["N", 0.6667, 0.3333, 0.499], ["N", 0.8333, 0.6667, 0.499], ["N", 0.8333, 0.1667, 0.499], ["Ga", 0.0, 0.5, 0.4596], ["Ga", 0.1667, 0.8333, 0.4596], ["Ga", 0.0, 0.0, 0.4596], ["Ga", 0.1667, 0.3333, 0.4596], ["Ga", 0.3333, 0.6667, 0.4596], ["Ga", 0.3333, 0.1667, 0.4596], ["Ga", 0.5, 0.5, 0.4596], ["Ga", 0.6667, 0.8333, 0.4596], ["Ga", 0.5, 0.0, 0.4596], ["Ga", 0.6667, 0.3333, 0.4596], ["Ga", 0.8333, 0.6667, 0.4596], ["Ga", 0.8333, 0.1667, 0.4596], ["N", 0.1667, 0.6667, 0.4468], ["N", 0.3333, 1.0, 0.4468], ["N", 0.1667, 0.1667, 0.4468], ["N", 0.3333, 0.5, 0.4468], ["N", 0.5, 0.8333, 0.4468], ["N", 0.5, 0.3333, 0.4468], ["N", 0.6667, 0.6667, 0.4468], ["N", 0.8333, 1.0, 0.4468], ["N", 0.6667, 0.1667, 0.4468], ["N", 0.8333, 0.5, 0.4468], ["N", 0.0, 0.8333, 0.4468], ["N", 1.0, 0.3333, 0.4468], ["Ga", 0.1667, 0.6667, 0.4074], ["Ga", 0.3333, 1.0, 0.4074], ["Ga", 0.1667, 0.1667, 0.4074], ["Ga", 0.3333, 0.5, 0.4074], ["Ga", 0.5, 0.8333, 0.4074], ["Ga", 0.5, 0.3333, 0.4074], ["Ga", 0.6667, 0.6667, 0.4074], ["Ga", 0.8333, 1.0, 0.4074], ["Ga", 0.6667, 0.1667, 0.4074], ["Ga", 0.8333, 0.5, 0.4074], ["Ga", 0.0, 0.8333, 0.4074], ["Ga", 1.0, 0.3333, 0.4074], ["N", 0.0, 0.5, 0.3946], ["N", 0.1667, 0.8333, 0.3946], ["N", 0.0, 0.0, 0.3946], ["N", 0.1667, 0.3333, 0.3946], ["N", 0.3333, 0.6667, 0.3946], ["N", 0.3333, 0.1667, 0.3946], ["N", 0.5, 0.5, 0.3946], ["N", 0.6667, 0.8333, 0.3946], ["N", 0.5, 0.0, 0.3946], ["N", 0.6667, 0.3333, 0.3946], ["N", 0.8333, 0.6667, 0.3946], ["N", 0.8333, 0.1667, 0.3946], ["Ga", 0.0, 0.5, 0.3552], ["Ga", 0.1667, 0.8333, 0.3552], ["Ga", 0.0, 0.0, 0.3552], ["Ga", 0.1667, 0.3333, 0.3552], ["Ga", 0.3333, 0.6667, 0.3552], ["Ga", 0.3333, 0.1667, 0.3552], ["Ga", 0.5, 0.5, 0.3552], ["Ga", 0.6667, 0.8333, 0.3552], ["Ga", 0.5, 0.0, 0.3552], ["Ga", 0.6667, 0.3333, 0.3552], ["Ga", 0.8333, 0.6667, 0.3552], ["Ga", 0.8333, 0.1667, 0.3552], ["N", 0.1667, 0.6667, 0.3423], ["N", 0.3333, 1.0, 0.3423], ["N", 0.1667, 0.1667, 0.3423], ["N", 0.3333, 0.5, 0.3423], ["N", 0.5, 0.8333, 0.3423], ["N", 0.5, 0.3333, 0.3423], ["N", 0.6667, 0.6667, 0.3423], ["N", 0.8333, 1.0, 0.3423], ["N", 0.6667, 0.1667, 0.3423], ["N", 0.8333, 0.5, 0.3423], ["N", 0.0, 0.8333, 0.3423], ["N", 1.0, 0.3333, 0.3423], ["H", 0.3333, 1.0, 0.3218], ["H", 0.1667, 0.1667, 0.3218], ["H", 0.3333, 0.5, 0.3218], ["H", 0.5, 0.8333, 0.3218], ["H", 0.6667, 0.6667, 0.3218], ["H", 0.6667, 0.1667, 0.3218], ["H", 0.8333, 0.5, 0.3218], ["H", 0.0, 0.8333, 0.3218], ["H", 1.0, 0.3333, 0.3218], ["Ga", 0.9989, 0.5012, 0.9997], ["Ga", 0.1639, 0.8292, 0.0028], ["Ga", 0.9982, 0.9991, 0.9988], ["Ga", 0.1625, 0.3329, 0.9999], ["Ga", 0.33, 0.6603, 0.9975], ["Ga", 0.3317, 0.1674, 0.0018], ["Ga", 0.5002, 0.4951, 0.0006], ["Ga", 0.6636, 0.8287, 0.9999], ["Ga", 0.5002, 0.9987, 0.0024], ["Ga", 0.6665, 0.3324, 0.0004], ["Ga", 0.8341, 0.6657, 0.0019], ["Ga", 0.8304, 0.1669, 0.0013], ["N", 0.1684, 0.6642, 0.0133], ["N", 0.3312, 0.9986, 0.0141], ["N", 0.1623, 0.1662, 0.0124], ["N", 0.3328, 0.4969, 0.0123], ["N", 0.4959, 0.8273, 0.0122], ["N", 0.4992, 0.3292, 0.0141], ["N", 0.6663, 0.6647, 0.0132], ["N", 0.8305, 0.9977, 0.0121], ["N", 0.6643, 0.1659, 0.014], ["N", 0.8335, 0.4988, 0.0138], ["N", 0.9996, 0.836, 0.0136], ["N", 0.9974, 0.3341, 0.0132], ["Ga", 0.1674, 0.6657, 0.0522], ["Ga", 0.3332, 0.0001, 0.0528], ["Ga", 0.1657, 0.1667, 0.0519], ["Ga", 0.3333, 0.4999, 0.0516], ["Ga", 0.4988, 0.8314, 0.0518], ["Ga", 0.5004, 0.3329, 0.0526], ["Ga", 0.6665, 0.6663, 0.0523], ["Ga", 0.8331, 0.9995, 0.0517], ["Ga", 0.6665, 0.1672, 0.0527], ["Ga", 0.8337, 0.4995, 0.0524], ["Ga", 1.0, 0.8343, 0.0525], ["Ga", 0.9999, 0.334, 0.0522], ["N", 0.0, 0.5, 0.0651], ["N", 0.1667, 0.8333, 0.0651], ["N", 0.0, 0.0, 0.0651], ["N", 0.1667, 0.3333, 0.0651], ["N", 0.3333, 0.6667, 0.0651], ["N", 0.3333, 0.1667, 0.0651], ["N", 0.5, 0.5, 0.0651], ["N", 0.6667, 0.8333, 0.0651], ["N", 0.5, 0.0, 0.0651], ["N", 0.6667, 0.3333, 0.0651], ["N", 0.8333, 0.6667, 0.0651], ["N", 0.8333, 0.1667, 0.0651], ["Ga", 0.0, 0.5, 0.1044], ["Ga", 0.1667, 0.8333, 0.1044], ["Ga", 0.0, 0.0, 0.1044], ["Ga", 0.1667, 0.3333, 0.1044], ["Ga", 0.3333, 0.6667, 0.1044], ["Ga", 0.3333, 0.1667, 0.1044], ["Ga", 0.5, 0.5, 0.1044], ["Ga", 0.6667, 0.8333, 0.1044], ["Ga", 0.5, 0.0, 0.1044], ["Ga", 0.6667, 0.3333, 0.1044], ["Ga", 0.8333, 0.6667, 0.1044], ["Ga", 0.8333, 0.1667, 0.1044], ["N", 0.1667, 0.6667, 0.1173], ["N", 0.3333, 1.0, 0.1173], ["N", 0.1667, 0.1667, 0.1173], ["N", 0.3333, 0.5, 0.1173], ["N", 0.5, 0.8333, 0.1173], ["N", 0.5, 0.3333, 0.1173], ["N", 0.6667, 0.6667, 0.1173], ["N", 0.8333, 1.0, 0.1173], ["N", 0.6667, 0.1667, 0.1173], ["N", 0.8333, 0.5, 0.1173], ["N", 0.0, 0.8333, 0.1173], ["N", 1.0, 0.3333, 0.1173], ["Ga", 0.1667, 0.6667, 0.1566], ["Ga", 0.3333, 1.0, 0.1566], ["Ga", 0.1667, 0.1667, 0.1566], ["Ga", 0.3333, 0.5, 0.1566], ["Ga", 0.5, 0.8333, 0.1566], ["Ga", 0.5, 0.3333, 0.1566], ["Ga", 0.6667, 0.6667, 0.1566], ["Ga", 0.8333, 1.0, 0.1566], ["Ga", 0.6667, 0.1667, 0.1566], ["Ga", 0.8333, 0.5, 0.1566], ["Ga", 0.0, 0.8333, 0.1566], ["Ga", 1.0, 0.3333, 0.1566], ["N", 0.0, 0.5, 0.1695], ["N", 0.1667, 0.8333, 0.1695], ["N", 0.0, 0.0, 0.1695], ["N", 0.1667, 0.3333, 0.1695], ["N", 0.3333, 0.6667, 0.1695], ["N", 0.3333, 0.1667, 0.1695], ["N", 0.5, 0.5, 0.1695], ["N", 0.6667, 0.8333, 0.1695], ["N", 0.5, 0.0, 0.1695], ["N", 0.6667, 0.3333, 0.1695], ["N", 0.8333, 0.6667, 0.1695], ["N", 0.8333, 0.1667, 0.1695], ["Ga", 0.0, 0.5, 0.2088], ["Ga", 0.1667, 0.8333, 0.2088], ["Ga", 0.0, 0.0, 0.2088], ["Ga", 0.1667, 0.3333, 0.2088], ["Ga", 0.3333, 0.6667, 0.2088], ["Ga", 0.3333, 0.1667, 0.2088], ["Ga", 0.5, 0.5, 0.2088], ["Ga", 0.6667, 0.8333, 0.2088], ["Ga", 0.5, 0.0, 0.2088], ["Ga", 0.6667, 0.3333, 0.2088], ["Ga", 0.8333, 0.6667, 0.2088], ["Ga", 0.8333, 0.1667, 0.2088], ["N", 0.1667, 0.6667, 0.2217], ["N", 0.3333, 1.0, 0.2217], ["N", 0.1667, 0.1667, 0.2217], ["N", 0.3333, 0.5, 0.2217], ["N", 0.5, 0.8333, 0.2217], ["N", 0.5, 0.3333, 0.2217], ["N", 0.6667, 0.6667, 0.2217], ["N", 0.8333, 1.0, 0.2217], ["N", 0.6667, 0.1667, 0.2217], ["N", 0.8333, 0.5, 0.2217], ["N", 0.0, 0.8333, 0.2217], ["N", 1.0, 0.3333, 0.2217], ["H", 0.3333, 1.0, 0.2422], ["H", 0.1667, 0.1667, 0.2422], ["H", 0.3333, 0.5, 0.2422], ["H", 0.5, 0.8333, 0.2422], ["H", 0.6667, 0.6667, 0.2422], ["H", 0.6667, 0.1667, 0.2422], ["H", 0.8333, 0.5, 0.2422], ["H", 0.0, 0.8333, 0.2422], ["H", 1.0, 0.3333, 0.2422], ["O", 0.8139, 0.5338, 0.9213], ["Nb", 0.2468, 0.3307, 0.8204], ["O", 0.7655, 0.558, 0.7129], ["O", 0.1291, 0.6031, 0.7807], ["O", 0.0242, 0.8343, 0.9226], ["Nb", 0.6179, 0.4879, 0.688], ["O", 0.8753, 0.4623, 0.7553], ["O", 0.1428, 0.7974, 0.8139], ["Nb", 0.5182, 0.1631, 0.8863], ["O", 0.1409, 0.1971, 0.8468], ["O", 0.3949, 0.0504, 0.6537], ["O", 0.6964, 0.2527, 0.6536], ["Nb", 0.706, 0.6817, 0.6201], ["O", 0.6369, 0.8094, 0.8001], ["Nb", 0.303, 0.8778, 0.8395], ["O", 0.4451, 0.9728, 0.8709], ["O", 0.7099, 0.5964, 0.7867], ["Al", 0.3217, 0.5981, 0.8429], ["Nb", 0.6195, 0.4405, 0.9385], ["O", 0.3113, 0.1466, 0.6004], ["O", 0.7049, 0.8201, 0.5989], ["O", 0.3342, 0.6725, 0.6016], ["O", 0.3965, 0.5411, 0.8142], ["Nb", 0.0468, 0.4432, 0.7994], ["O", 0.7111, 0.1523, 0.7484], ["O", 0.1699, 0.8396, 0.5993], ["Nb", 0.9767, 0.654, 0.9393], ["O", 0.3708, 0.7653, 0.828], ["O", 0.5127, 0.5611, 0.7039], ["O", 0.6552, 0.1596, 0.9108], ["O", 0.6289, 0.271, 0.8623], ["Nb", 0.8194, 0.3182, 0.619], ["O", 0.1872, 0.8025, 0.8701], ["Nb", 0.8231, 0.2139, 0.9292], ["O", 0.3681, 0.2257, 0.8789], ["O", 0.3738, 0.0546, 0.825], ["Nb", 0.5042, 0.0018, 0.7447], ["O", 0.6281, 0.3874, 0.7571], ["O", 0.8517, 0.0503, 0.6516], ["O", 0.1119, 0.1134, 0.9034], ["Nb", 0.0024, 0.0013, 0.6367], ["O", 0.5144, 0.2865, 0.9189], ["Al", 0.4145, 0.6168, 0.6229], ["O", 0.1662, 0.6688, 0.9207], ["Nb", 0.7219, 0.2935, 0.7693], ["O", 0.7114, 0.835, 0.6956], ["O", 0.6441, 0.8005, 0.9633], ["O", 0.8323, 0.8189, 0.6462], ["Nb", 0.5985, 0.7272, 0.7267], ["O", 0.6829, 0.3566, 0.964], ["O", 0.8077, 0.1801, 0.9654], ["O", 0.7845, 0.8417, 0.912], ["O", 0.1498, 0.335, 0.6], ["O", 0.9808, 0.7305, 0.7599], ["O", 0.5146, 0.467, 0.9653], ["Nb", 0.7894, 0.5806, 0.7525], ["O", 0.9995, 0.012, 0.6006], ["O", 0.1367, 0.4904, 0.8322], ["Nb", 0.9692, 0.9726, 0.9248], ["O", 0.4826, 0.9979, 0.9655], ["O", 0.3108, 0.6157, 0.9608], ["O", 0.3153, 0.4366, 0.8565], ["O", 0.9811, 0.385, 0.9209], ["O", 0.1325, 0.9515, 0.6436], ["Nb", 0.3111, 0.7885, 0.8965], ["Nb", 0.1701, 0.4758, 0.9382], ["O", 0.8154, 0.1724, 0.6007], ["O", 0.1725, 0.8343, 0.9653], ["O", 0.5325, 0.2964, 0.6898], ["O", 0.472, 0.0625, 0.7137], ["O", 0.879, 0.0945, 0.9187], ["O", 0.1303, 0.339, 0.9634], ["O", 0.5629, 0.8755, 0.7348], ["Nb", 0.1315, 0.351, 0.6361], ["O", 0.2985, 0.5007, 0.6471], ["Al", 0.3692, 0.1249, 0.7941], ["O", 0.4606, 0.0014, 0.6016], ["Nb", 0.1549, 0.8114, 0.7767], ["O", 0.243, 0.406, 0.911], ["O", 0.5131, 0.1337, 0.7759], ["Nb", 0.5462, 0.1357, 0.6746], ["O", 0.5669, 0.5795, 0.9194], ["O", 0.5581, 0.7378, 0.6433], ["O", 0.3296, 0.662, 0.876], ["O", 0.33, 0.8594, 0.7587], ["Nb", 0.6895, 0.9, 0.6629], ["Nb", 0.238, 0.2749, 0.8822], ["O", 0.9609, 0.469, 0.6004], ["O", 0.8174, 0.643, 0.5994], ["Nb", 0.3029, 0.9953, 0.6172], ["O", 0.475, 0.6191, 0.7565], ["O", 0.8693, 0.6748, 0.9657], ["O", 0.2161, 0.002, 0.7774], ["O", 0.3538, 0.2711, 0.8035], ["O", 0.9761, 0.3605, 0.6464], ["O", 0.022, 0.5366, 0.9631], ["O", 0.6608, 0.5449, 0.6533], ["O", 0.3174, 0.1437, 0.9647], ["O", 0.6752, 0.3304, 0.6016], ["O", 0.8457, 0.333, 0.8005], ["Nb", 0.6059, 0.7559, 0.9275], ["Nb", 0.3286, 0.9947, 0.9508], ["O", 0.4836, 0.8173, 0.9158], ["O", 0.1213, 0.1901, 0.6506], ["O", 0.1215, 0.3231, 0.7925], ["O", 0.337, 0.9794, 0.9145], ["O", 0.5914, 0.9866, 0.6753], ["Nb", 0.5606, 0.6389, 0.7903], ["O", 0.7476, 0.7415, 0.7441], ["O", 0.9889, 0.0014, 0.9614], ["O", 0.5103, 0.546, 0.6045]]}, "structure_after_r2scan": {"lattice_angstrom": [[9.567, 5.524, 0.0], [-9.567, 5.524, 0.0], [0.0, 0.0, 49.743]], "sites_fractional": [["Ga", 0.9978, 0.4997, 0.5637], ["Ga", 0.1657, 0.8322, 0.5625], ["Ga", 0.9999, 0.0017, 0.5635], ["Ga", 0.1649, 0.335, 0.5632], ["Ga", 0.3328, 0.6688, 0.5654], ["Ga", 0.3316, 0.1675, 0.5629], ["Ga", 0.4997, 0.5059, 0.5659], ["Ga", 0.6698, 0.8342, 0.5632], ["Ga", 0.4977, 0.0002, 0.5647], ["Ga", 0.6662, 0.3343, 0.5645], ["Ga", 0.8331, 0.6644, 0.5617], ["Ga", 0.8314, 0.1674, 0.5631], ["N", 0.1654, 0.6651, 0.5512], ["N", 0.3327, 0.0012, 0.5501], ["N", 0.1658, 0.1684, 0.5509], ["N", 0.3337, 0.5014, 0.5517], ["N", 0.5022, 0.8357, 0.5519], ["N", 0.4997, 0.3379, 0.5527], ["N", 0.6653, 0.6651, 0.5504], ["N", 0.8346, 0.0029, 0.5509], ["N", 0.6633, 0.1661, 0.5512], ["N", 0.8317, 0.4983, 0.5501], ["N", 0.9988, 0.8345, 0.551], ["N", 0.9986, 0.3335, 0.5506], ["Ga", 0.1667, 0.666, 0.512], ["Ga", 0.3339, 0.0003, 0.5116], ["Ga", 0.1666, 0.1671, 0.5118], ["Ga", 0.3341, 0.5006, 0.5124], ["Ga", 0.5001, 0.8339, 0.5124], ["Ga", 0.5006, 0.3349, 0.5126], ["Ga", 0.6657, 0.6659, 0.5116], ["Ga", 0.8335, 0.0006, 0.5118], ["Ga", 0.6657, 0.1663, 0.5121], ["Ga", 0.8332, 0.4992, 0.5115], ["Ga", 0.0, 0.8337, 0.5117], ["Ga", 0.9999, 0.3335, 0.5118], ["N", 0.0, 0.5, 0.499], ["N", 0.1667, 0.8333, 0.499], ["N", 0.0, 0.0, 0.499], ["N", 0.1667, 0.3333, 0.499], ["N", 0.3333, 0.6667, 0.499], ["N", 0.3333, 0.1667, 0.499], ["N", 0.5, 0.5, 0.499], ["N", 0.6667, 0.8333, 0.499], ["N", 0.5, 0.0, 0.499], ["N", 0.6667, 0.3333, 0.499], ["N", 0.8333, 0.6667, 0.499], ["N", 0.8333, 0.1667, 0.499], ["Ga", 0.0, 0.5, 0.4596], ["Ga", 0.1667, 0.8333, 0.4596], ["Ga", 0.0, 0.0, 0.4596], ["Ga", 0.1667, 0.3333, 0.4596], ["Ga", 0.3333, 0.6667, 0.4596], ["Ga", 0.3333, 0.1667, 0.4596], ["Ga", 0.5, 0.5, 0.4596], ["Ga", 0.6667, 0.8333, 0.4596], ["Ga", 0.5, 0.0, 0.4596], ["Ga", 0.6667, 0.3333, 0.4596], ["Ga", 0.8333, 0.6667, 0.4596], ["Ga", 0.8333, 0.1667, 0.4596], ["N", 0.1667, 0.6667, 0.4468], ["N", 0.3333, 1.0, 0.4468], ["N", 0.1667, 0.1667, 0.4468], ["N", 0.3333, 0.5, 0.4468], ["N", 0.5, 0.8333, 0.4468], ["N", 0.5, 0.3333, 0.4468], ["N", 0.6667, 0.6667, 0.4468], ["N", 0.8333, 1.0, 0.4468], ["N", 0.6667, 0.1667, 0.4468], ["N", 0.8333, 0.5, 0.4468], ["N", 0.0, 0.8333, 0.4468], ["N", 1.0, 0.3333, 0.4468], ["Ga", 0.1667, 0.6667, 0.4074], ["Ga", 0.3333, 1.0, 0.4074], ["Ga", 0.1667, 0.1667, 0.4074], ["Ga", 0.3333, 0.5, 0.4074], ["Ga", 0.5, 0.8333, 0.4074], ["Ga", 0.5, 0.3333, 0.4074], ["Ga", 0.6667, 0.6667, 0.4074], ["Ga", 0.8333, 1.0, 0.4074], ["Ga", 0.6667, 0.1667, 0.4074], ["Ga", 0.8333, 0.5, 0.4074], ["Ga", 0.0, 0.8333, 0.4074], ["Ga", 1.0, 0.3333, 0.4074], ["N", 0.0, 0.5, 0.3946], ["N", 0.1667, 0.8333, 0.3946], ["N", 0.0, 0.0, 0.3946], ["N", 0.1667, 0.3333, 0.3946], ["N", 0.3333, 0.6667, 0.3946], ["N", 0.3333, 0.1667, 0.3946], ["N", 0.5, 0.5, 0.3946], ["N", 0.6667, 0.8333, 0.3946], ["N", 0.5, 0.0, 0.3946], ["N", 0.6667, 0.3333, 0.3946], ["N", 0.8333, 0.6667, 0.3946], ["N", 0.8333, 0.1667, 0.3946], ["Ga", 0.0, 0.5, 0.3552], ["Ga", 0.1667, 0.8333, 0.3552], ["Ga", 0.0, 0.0, 0.3552], ["Ga", 0.1667, 0.3333, 0.3552], ["Ga", 0.3333, 0.6667, 0.3552], ["Ga", 0.3333, 0.1667, 0.3552], ["Ga", 0.5, 0.5, 0.3552], ["Ga", 0.6667, 0.8333, 0.3552], ["Ga", 0.5, 0.0, 0.3552], ["Ga", 0.6667, 0.3333, 0.3552], ["Ga", 0.8333, 0.6667, 0.3552], ["Ga", 0.8333, 0.1667, 0.3552], ["N", 0.1667, 0.6667, 0.3423], ["N", 0.3333, 1.0, 0.3423], ["N", 0.1667, 0.1667, 0.3423], ["N", 0.3333, 0.5, 0.3423], ["N", 0.5, 0.8333, 0.3423], ["N", 0.5, 0.3333, 0.3423], ["N", 0.6667, 0.6667, 0.3423], ["N", 0.8333, 1.0, 0.3423], ["N", 0.6667, 0.1667, 0.3423], ["N", 0.8333, 0.5, 0.3423], ["N", 0.0, 0.8333, 0.3423], ["N", 1.0, 0.3333, 0.3423], ["H", 0.3333, 1.0, 0.3218], ["H", 0.1667, 0.1667, 0.3218], ["H", 0.3333, 0.5, 0.3218], ["H", 0.5, 0.8333, 0.3218], ["H", 0.6667, 0.6667, 0.3218], ["H", 0.6667, 0.1667, 0.3218], ["H", 0.8333, 0.5, 0.3218], ["H", 0.0, 0.8333, 0.3218], ["H", 1.0, 0.3333, 0.3218], ["Ga", 0.0021, 0.5028, 0.9996], ["Ga", 0.1661, 0.83, 0.003], ["Ga", 0.0005, 0.0006, 0.9987], ["Ga", 0.1655, 0.3343, 0.9998], ["Ga", 0.3336, 0.6621, 0.9977], ["Ga", 0.3344, 0.1687, 0.0013], ["Ga", 0.5039, 0.4969, 0.0003], ["Ga", 0.6669, 0.8303, 0.0001], ["Ga", 0.5025, 0.9997, 0.0022], ["Ga", 0.6701, 0.334, 1.0], ["Ga", 0.8362, 0.6668, 0.0011], ["Ga", 0.8331, 0.1678, 0.0012], ["N", 0.1713, 0.6653, 0.0133], ["N", 0.3334, 0.9999, 0.0138], ["N", 0.1654, 0.1675, 0.0122], ["N", 0.3361, 0.4981, 0.0122], ["N", 0.499, 0.8289, 0.0122], ["N", 0.5021, 0.3302, 0.0137], ["N", 0.6692, 0.666, 0.0131], ["N", 0.8337, 0.9992, 0.0122], ["N", 0.6669, 0.167, 0.0137], ["N", 0.8365, 0.5007, 0.0135], ["N", 0.0012, 0.8364, 0.0132], ["N", 0.0003, 0.3355, 0.013], ["Ga", 0.1676, 0.6657, 0.0522], ["Ga", 0.3335, 0.0004, 0.0527], ["Ga", 0.1661, 0.1668, 0.0519], ["Ga", 0.3338, 0.5, 0.0516], ["Ga", 0.4992, 0.8317, 0.0518], ["Ga", 0.5007, 0.3331, 0.0524], ["Ga", 0.667, 0.6664, 0.0522], ["Ga", 0.8335, 0.9997, 0.0518], ["Ga", 0.6668, 0.1674, 0.0526], ["Ga", 0.834, 0.5, 0.0523], ["Ga", 0.9997, 0.8341, 0.0524], ["Ga", 0.0003, 0.3343, 0.0521], ["N", 0.0, 0.5, 0.0651], ["N", 0.1667, 0.8333, 0.0651], ["N", 0.0, 0.0, 0.0651], ["N", 0.1667, 0.3333, 0.0651], ["N", 0.3333, 0.6667, 0.0651], ["N", 0.3333, 0.1667, 0.0651], ["N", 0.5, 0.5, 0.0651], ["N", 0.6667, 0.8333, 0.0651], ["N", 0.5, 0.0, 0.0651], ["N", 0.6667, 0.3333, 0.0651], ["N", 0.8333, 0.6667, 0.0651], ["N", 0.8333, 0.1667, 0.0651], ["Ga", 0.0, 0.5, 0.1044], ["Ga", 0.1667, 0.8333, 0.1044], ["Ga", 0.0, 0.0, 0.1044], ["Ga", 0.1667, 0.3333, 0.1044], ["Ga", 0.3333, 0.6667, 0.1044], ["Ga", 0.3333, 0.1667, 0.1044], ["Ga", 0.5, 0.5, 0.1044], ["Ga", 0.6667, 0.8333, 0.1044], ["Ga", 0.5, 0.0, 0.1044], ["Ga", 0.6667, 0.3333, 0.1044], ["Ga", 0.8333, 0.6667, 0.1044], ["Ga", 0.8333, 0.1667, 0.1044], ["N", 0.1667, 0.6667, 0.1173], ["N", 0.3333, 1.0, 0.1173], ["N", 0.1667, 0.1667, 0.1173], ["N", 0.3333, 0.5, 0.1173], ["N", 0.5, 0.8333, 0.1173], ["N", 0.5, 0.3333, 0.1173], ["N", 0.6667, 0.6667, 0.1173], ["N", 0.8333, 1.0, 0.1173], ["N", 0.6667, 0.1667, 0.1173], ["N", 0.8333, 0.5, 0.1173], ["N", 0.0, 0.8333, 0.1173], ["N", 1.0, 0.3333, 0.1173], ["Ga", 0.1667, 0.6667, 0.1566], ["Ga", 0.3333, 1.0, 0.1566], ["Ga", 0.1667, 0.1667, 0.1566], ["Ga", 0.3333, 0.5, 0.1566], ["Ga", 0.5, 0.8333, 0.1566], ["Ga", 0.5, 0.3333, 0.1566], ["Ga", 0.6667, 0.6667, 0.1566], ["Ga", 0.8333, 1.0, 0.1566], ["Ga", 0.6667, 0.1667, 0.1566], ["Ga", 0.8333, 0.5, 0.1566], ["Ga", 0.0, 0.8333, 0.1566], ["Ga", 1.0, 0.3333, 0.1566], ["N", 0.0, 0.5, 0.1695], ["N", 0.1667, 0.8333, 0.1695], ["N", 0.0, 0.0, 0.1695], ["N", 0.1667, 0.3333, 0.1695], ["N", 0.3333, 0.6667, 0.1695], ["N", 0.3333, 0.1667, 0.1695], ["N", 0.5, 0.5, 0.1695], ["N", 0.6667, 0.8333, 0.1695], ["N", 0.5, 0.0, 0.1695], ["N", 0.6667, 0.3333, 0.1695], ["N", 0.8333, 0.6667, 0.1695], ["N", 0.8333, 0.1667, 0.1695], ["Ga", 0.0, 0.5, 0.2088], ["Ga", 0.1667, 0.8333, 0.2088], ["Ga", 0.0, 0.0, 0.2088], ["Ga", 0.1667, 0.3333, 0.2088], ["Ga", 0.3333, 0.6667, 0.2088], ["Ga", 0.3333, 0.1667, 0.2088], ["Ga", 0.5, 0.5, 0.2088], ["Ga", 0.6667, 0.8333, 0.2088], ["Ga", 0.5, 0.0, 0.2088], ["Ga", 0.6667, 0.3333, 0.2088], ["Ga", 0.8333, 0.6667, 0.2088], ["Ga", 0.8333, 0.1667, 0.2088], ["N", 0.1667, 0.6667, 0.2217], ["N", 0.3333, 1.0, 0.2217], ["N", 0.1667, 0.1667, 0.2217], ["N", 0.3333, 0.5, 0.2217], ["N", 0.5, 0.8333, 0.2217], ["N", 0.5, 0.3333, 0.2217], ["N", 0.6667, 0.6667, 0.2217], ["N", 0.8333, 1.0, 0.2217], ["N", 0.6667, 0.1667, 0.2217], ["N", 0.8333, 0.5, 0.2217], ["N", 0.0, 0.8333, 0.2217], ["N", 1.0, 0.3333, 0.2217], ["H", 0.3333, 1.0, 0.2422], ["H", 0.1667, 0.1667, 0.2422], ["H", 0.3333, 0.5, 0.2422], ["H", 0.5, 0.8333, 0.2422], ["H", 0.6667, 0.6667, 0.2422], ["H", 0.6667, 0.1667, 0.2422], ["H", 0.8333, 0.5, 0.2422], ["H", 0.0, 0.8333, 0.2422], ["H", 1.0, 0.3333, 0.2422], ["O", 0.8334, 0.5415, 0.9199], ["Nb", 0.2758, 0.3471, 0.8205], ["O", 0.7792, 0.5688, 0.7125], ["O", 0.1494, 0.6109, 0.7797], ["O", 0.041, 0.8435, 0.9228], ["Nb", 0.6293, 0.4967, 0.6883], ["O", 0.8922, 0.4735, 0.7522], ["O", 0.1689, 0.808, 0.8135], ["Nb", 0.5359, 0.1759, 0.8866], ["O", 0.1632, 0.2127, 0.8463], ["O", 0.4061, 0.0648, 0.6532], ["O", 0.7071, 0.2632, 0.6539], ["Nb", 0.7118, 0.6834, 0.6201], ["O", 0.6555, 0.8334, 0.797], ["Nb", 0.3315, 0.891, 0.8396], ["O", 0.4646, 0.9837, 0.8708], ["O", 0.7404, 0.6259, 0.7863], ["Al", 0.3479, 0.6113, 0.8434], ["Nb", 0.641, 0.4539, 0.9391], ["O", 0.3176, 0.1472, 0.6], ["O", 0.7109, 0.8215, 0.5985], ["O", 0.3399, 0.6735, 0.6012], ["O", 0.425, 0.5579, 0.8147], ["Nb", 0.0733, 0.4567, 0.7997], ["O", 0.7306, 0.1707, 0.7459], ["O", 0.1749, 0.8422, 0.5992], ["Nb", 0.9894, 0.6609, 0.9394], ["O", 0.3985, 0.7786, 0.828], ["O", 0.5254, 0.5706, 0.704], ["O", 0.6735, 0.1697, 0.9102], ["O", 0.6424, 0.281, 0.8619], ["Nb", 0.8269, 0.3237, 0.6189], ["O", 0.2067, 0.8096, 0.8691], ["Nb", 0.8377, 0.2205, 0.9294], ["O", 0.381, 0.2298, 0.8786], ["O", 0.3981, 0.0645, 0.8238], ["Nb", 0.5253, 0.0155, 0.7445], ["O", 0.6508, 0.4089, 0.7592], ["O", 0.8591, 0.0548, 0.6498], ["O", 0.1262, 0.1207, 0.9027], ["Nb", 0.0111, 0.0023, 0.6368], ["O", 0.5381, 0.3059, 0.9177], ["Al", 0.4206, 0.6187, 0.6228], ["O", 0.1778, 0.6754, 0.9204], ["Nb", 0.7461, 0.3106, 0.7682], ["O", 0.7226, 0.8426, 0.6943], ["O", 0.656, 0.8065, 0.9634], ["O", 0.8389, 0.8221, 0.6458], ["Nb", 0.6169, 0.7398, 0.7263], ["O", 0.694, 0.3572, 0.9635], ["O", 0.8157, 0.1772, 0.9651], ["O", 0.8005, 0.8503, 0.912], ["O", 0.1571, 0.3382, 0.6002], ["O", 0.0029, 0.7423, 0.7596], ["O", 0.5286, 0.4734, 0.9651], ["Nb", 0.8113, 0.599, 0.7522], ["O", 0.0063, 0.0132, 0.6007], ["O", 0.1644, 0.5063, 0.8323], ["Nb", 0.9839, 0.9811, 0.9246], ["O", 0.4829, 0.9963, 0.9653], ["O", 0.3194, 0.6227, 0.9608], ["O", 0.3424, 0.4491, 0.8568], ["O", 0.9953, 0.3921, 0.9209], ["O", 0.139, 0.9492, 0.6434], ["Nb", 0.3253, 0.7966, 0.8967], ["Nb", 0.1824, 0.4813, 0.9382], ["O", 0.8217, 0.1779, 0.6004], ["O", 0.1731, 0.8328, 0.9655], ["O", 0.543, 0.3052, 0.6901], ["O", 0.4849, 0.0683, 0.7133], ["O", 0.8937, 0.103, 0.9178], ["O", 0.1415, 0.3433, 0.963], ["O", 0.5845, 0.8895, 0.7343], ["Nb", 0.1402, 0.352, 0.6364], ["O", 0.3069, 0.5029, 0.6471], ["Al", 0.3915, 0.1375, 0.7935], ["O", 0.4654, 0.0012, 0.6013], ["Nb", 0.178, 0.8239, 0.7768], ["O", 0.2566, 0.4143, 0.9107], ["O", 0.5356, 0.1501, 0.7747], ["Nb", 0.5564, 0.1443, 0.6743], ["O", 0.5834, 0.5901, 0.9194], ["O", 0.5648, 0.7419, 0.6425], ["O", 0.35, 0.6735, 0.8761], ["O", 0.3535, 0.8723, 0.759], ["Nb", 0.6977, 0.9057, 0.6616], ["Nb", 0.2546, 0.284, 0.8823], ["O", 0.9656, 0.4739, 0.6], ["O", 0.8207, 0.6445, 0.5989], ["Nb", 0.3095, 0.9973, 0.6171], ["O", 0.4961, 0.6303, 0.7565], ["O", 0.8644, 0.6692, 0.9644], ["O", 0.238, 0.0141, 0.777], ["O", 0.3807, 0.2857, 0.8033], ["O", 0.9864, 0.3647, 0.6457], ["O", 0.0287, 0.5399, 0.9629], ["O", 0.6679, 0.5493, 0.6532], ["O", 0.3255, 0.1467, 0.964], ["O", 0.6804, 0.3311, 0.6013], ["O", 0.8719, 0.3477, 0.7986], ["Nb", 0.6211, 0.7653, 0.9275], ["Nb", 0.3298, 0.9935, 0.9507], ["O", 0.4984, 0.8262, 0.9158], ["O", 0.1303, 0.1905, 0.6506], ["O", 0.1512, 0.3399, 0.7925], ["O", 0.3509, 0.9861, 0.9143], ["O", 0.5978, 0.9922, 0.6731], ["Nb", 0.5852, 0.6598, 0.79], ["O", 0.7707, 0.7593, 0.7425], ["O", 0.9978, 0.0059, 0.9612], ["O", 0.5157, 0.5482, 0.6041]]}, "definitions": "The barrier for holes is the channel's valence edge less the insulator's, and that for electrons is the insulator's conduction edge less the channel's. By our own rule, the glass's valence edge passes over one filled level for every 20 anions, which in oxides usually puts it 0.2 to 0.7 eV under the highest, and with nitrogen can put it further. Its conduction edge passes over up to as many empty levels that are spread over fewer than ten atoms.", "run_times": ["r²SCAN and HSE06 on the channel's crystal (4 atoms): 11 s on 16 vCPUs (Intel Xeon).", "melt, quench and vibrations of the glass with PET-MAD, 6 runs (102 atoms): 1,402 to 2,180 s each on 4 vCPUs (AMD EPYC).", "r²SCAN relaxation of the glass in the DFT code, 6 runs (102 atoms): 174 to 1,583 s each on 16 vCPUs (AMD EPYC, Intel Xeon).", "levels of the glass in the DFT code, once with HSE06 and twice with dielectric-dependent PBE0, 6 runs (102 atoms): 289 to 652 s each on 16 vCPUs (AMD EPYC, Intel Xeon).", "melt and quench of the insulator on the channel with PET-MAD, 10 runs (279 atoms): 1,308 to 8,307 s each on 16 vCPUs (AMD EPYC).", "r²SCAN relaxation of the stack in the DFT code, 10 runs (369 atoms): 418 to 796 s each on 16 vCPUs (AMD EPYC, Intel Xeon)."]}